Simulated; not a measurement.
{"formula": "Ni2MnF6", "space_group": "P-31m", "property": "refractive index and optical absorption", "method": {"name": "r²SCAN+U by independent particles, moved to HSE06's gap, without excitons, local fields, phonons or spin–orbit coupling", "program": "dft", "known_error": "We have no test on magnets, and in our tests on 54 other crystals with direct gaps over 1.2 eV, it missed the refractive index measured below the gap by 3% on average."}, "notes": ["In a magnet one shift for all transitions is crude, and those within an ion's own shell, which colour many such crystals, are missing.", "The onsets share the error of HSE06's gap. In our tests on 44 magnetic insulators of 3d metals, HSE06 missed the measured gap, mostly an edge of absorption, by 0.7 eV on average, and was usually too wide.", "Coordinates of k are in the reciprocal axes of the conventional cell.", "The remaining notes are on the crystal's structure and ground state.", "In our tests on five chlorides and bromides, the gap in r²SCAN with a U was up to 1.5 eV too narrow. We have tested no fluoride, whose gap may be several eV too narrow.", "r²SCAN+U can choose the wrong magnetic order, or give one to a crystal that really has none."], "values": {"refractive_index_at_long_wavelengths": 1.55, "electronic_permittivity": 2.39, "refractive_index_at_589_nm": 1.56, "refractive_index_at_589_nm_by_polarisation": {"across c": 1.57, "along c": 1.55}, "birefringence_at_long_wavelengths": 0.018, "birefringence_at_589_nm": 0.019, "abbe_number": 56, "onset_of_direct_absorption_at_1_per_μm_eV": 5.26, "onset_above_band_gap_eV": 0.17, "onset_of_direct_absorption_at_10_per_μm_eV": 5.39, "direct_absorption_at_589_nm_per_μm": 0, "efficiency_of_an_ideal_solar_cell_0.5_μm_thick_by_direct_absorption_percent": 0.0}, "structure": {"cell": {"a": 5.129, "c": 4.606}, "sites": [["Ni", "2c", "1/3", "2/3", 0], ["Mn", "1b", 0, 0, 0.5], ["F", "6k", 0.3416, 0, 0.2353]], "relaxed_in": "r²SCAN+U (U = 2.4 eV on Ni and 1.7 eV on Mn)", "starting_structure": "a calculated one from the Alexandria database"}, "ground_state": {"method": "r²SCAN+U", "program": "dft", "energy_above_hull_meV_per_atom": 7, "magnetic_order": "ferrimagnetic"}, "notes_on_the_results": {"notes": ["Every transition is moved up by 1.26 eV, which makes the least direct gap 5.13 eV, as in HSE06. The band gap in HSE06 is 5.08 eV, and without phonons nothing is absorbed between the two.", "The transition across r²SCAN+U's least direct gap, at a point near k = (0.62, −0.25, 0.33), is forbidden or nearly so: its Kane energy 2|p|²/m is under 0.01 eV. No transition at that point up to 3.0 eV higher has a mean Kane energy of 1 eV.", "Some polarisation reaches 1 per μm at 5.22 eV, and at 5.33 eV all of them do, a spread of 0.11 eV. By axis, it is first reached at 5.22 eV across c and 5.33 eV along c.", "Up to 12 eV, the mean ε₂, smoothed by 0.1 eV, has peaks of 1.5 at 5.5 eV, 0.46 at 6.7 eV and 2.6 at 9.7 eV."]}, "run_times": {"this_property": ["HSE06 single point with band energies (9 atoms, 4×4×4 k-mesh, bands at 2 k-points, spin-polarised): 32 s on 16 vCPUs (AMD EPYC).", "r²SCAN+U single point with independent-particle optics (9 atoms, 8×8×8 k-mesh, 87 bands, k·p interpolation between the k-points, spin-polarised): 64 s on 4 vCPUs (AMD EPYC).", "r²SCAN+U single point with independent-particle optics (9 atoms, 8×8×8 k-mesh, 1 k-point for the optics, 31 empty bands, spin-polarised): 53 s on 4 vCPUs (AMD EPYC).", "Together these used 16 vCPU-minutes."]}}